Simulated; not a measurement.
{"formula": "Ba4Nb2WO12", "space_group": "R3m", "property": "infrared spectrum", "method": {"name": "r²SCAN, from the harmonic vibrations at Γ and the Born charges", "program": "dft", "known_error": "In our tests of r²SCAN on 200 measured infrared and Raman lines of 41 crystals, half of the frequencies were within 1.6% and nine in ten within 7%, soft ones worst, but no intensity was compared with a measurement."}, "notes": ["By symmetry, the optical modes are 14A1 + 18E, seen in both Raman and infrared spectra; and 4A2, seen in neither.", "Only a few kinds of bond are examined in naming a mode's motion, so it may also stretch others.", "The lines are at their harmonic, transverse frequencies. Stability away from Γ wasn't calculated. Intensities are areas, averaged over directions and for a mole of the formula as it's written. A relative one has the largest as 100, and is null where symmetry forbids the line. Brackets give the direction of the field that is absorbed. Only the main shares of the kinetic energy are given.", "The values leave out spin–orbit coupling.", "The remaining notes are on the crystal's structure and ground state.", "In a wide-gap oxide of Ti, V, Nb, Ta, Mo or W, the gap in r²SCAN is typically 0 to 15% below the measured edge of absorption, by our tests."], "values": {"infrared_active_lines": 32, "strongest_line_cm-1": 61, "its_intensity_km_per_mol": 6488, "total_intensity_km_per_mol": 23815, "highest_polar_longitudinal_frequency_cm-1": 877, "lines": [{"frequency_cm-1": 61, "symmetry": "E (⊥ c)", "relative_intensity": 100, "raman_active": true, "kinetic_energy": "O 68%, Ba 27%"}, {"frequency_cm-1": 88, "symmetry": "E (⊥ c)", "relative_intensity": 5, "raman_active": true, "kinetic_energy": "Ba 67%, W 20%"}, {"frequency_cm-1": 90, "symmetry": "A2", "relative_intensity": null, "raman_active": false, "kinetic_energy": "O 100%"}, {"frequency_cm-1": 91, "symmetry": "A1 (∥ c)", "relative_intensity": 4, "raman_active": true, "kinetic_energy": "Ba 93%"}, {"frequency_cm-1": 100, "symmetry": "E (⊥ c)", "relative_intensity": 28, "raman_active": true, "kinetic_energy": "Ba 71%, O 21%"}, {"frequency_cm-1": 100, "symmetry": "A1 (∥ c)", "relative_intensity": 4, "raman_active": true, "kinetic_energy": "Ba 89%"}, {"frequency_cm-1": 114, "symmetry": "E (⊥ c)", "relative_intensity": 0, "raman_active": true, "kinetic_energy": "Ba 91%"}, {"frequency_cm-1": 116, "symmetry": "A1 (∥ c)", "relative_intensity": 0, "raman_active": true, "kinetic_energy": "Ba 89%"}, {"frequency_cm-1": 123, "symmetry": "A1 (∥ c)", "relative_intensity": 0, "raman_active": true, "kinetic_energy": "Ba 67%"}, {"frequency_cm-1": 134, "symmetry": "E (⊥ c)", "relative_intensity": 2, "raman_active": true, "kinetic_energy": "Ba 43%, W 32%, O 25%"}, {"frequency_cm-1": 142, "symmetry": "E (⊥ c)", "relative_intensity": 6, "raman_active": true, "kinetic_energy": "O 79%, Ba 15%"}, {"frequency_cm-1": 151, "symmetry": "A2", "relative_intensity": null, "raman_active": false, "kinetic_energy": "O 100%"}, {"frequency_cm-1": 157, "symmetry": "E (⊥ c)", "relative_intensity": 2, "raman_active": true, "kinetic_energy": "Nb 34%, O 34%, Ba 29%"}, {"frequency_cm-1": 177, "symmetry": "A1 (∥ c)", "relative_intensity": 0, "raman_active": true, "kinetic_energy": "Nb 43%, W 32%, O 20%"}, {"frequency_cm-1": 178, "symmetry": "E (⊥ c)", "relative_intensity": 18, "raman_active": true, "kinetic_energy": "O 65%, Nb 30%"}, {"frequency_cm-1": 227, "symmetry": "A2", "relative_intensity": null, "raman_active": false, "kinetic_energy": "O 100%"}, {"frequency_cm-1": 235, "symmetry": "E (⊥ c)", "relative_intensity": 9, "raman_active": true, "kinetic_energy": "O 81%, Nb 18%"}, {"frequency_cm-1": 258, "symmetry": "A1 (∥ c)", "relative_intensity": 0, "raman_active": true, "kinetic_energy": "Nb 78%"}, {"frequency_cm-1": 280, "symmetry": "E (⊥ c)", "relative_intensity": 3, "raman_active": true, "kinetic_energy": "O 92%"}, {"frequency_cm-1": 283, "symmetry": "A2", "relative_intensity": null, "raman_active": false, "kinetic_energy": "O 100%"}, {"frequency_cm-1": 302, "symmetry": "E (⊥ c)", "relative_intensity": 6, "raman_active": true, "kinetic_energy": "O 57%, Nb 39%"}, {"frequency_cm-1": 320, "symmetry": "A1 (∥ c)", "relative_intensity": 38, "raman_active": true, "kinetic_energy": "O 70%, Nb 19%"}, {"frequency_cm-1": 321, "symmetry": "E (⊥ c)", "relative_intensity": 2, "raman_active": true, "kinetic_energy": "O 86%"}, {"frequency_cm-1": 386, "symmetry": "E (⊥ c)", "relative_intensity": 0, "raman_active": true, "kinetic_energy": "O 95%"}, {"frequency_cm-1": 416, "symmetry": "A1 (∥ c)", "relative_intensity": 0, "raman_active": true, "kinetic_energy": "O 99%"}, {"frequency_cm-1": 422, "symmetry": "A1 (∥ c)", "relative_intensity": 0, "raman_active": true, "kinetic_energy": "O 91%"}, {"frequency_cm-1": 424, "symmetry": "E (⊥ c)", "relative_intensity": 0, "raman_active": true, "kinetic_energy": "O 100%"}, {"frequency_cm-1": 437, "symmetry": "A1 (∥ c)", "relative_intensity": 0, "raman_active": true, "kinetic_energy": "O 90%"}, {"frequency_cm-1": 500, "symmetry": "E (⊥ c)", "relative_intensity": 13, "raman_active": true, "kinetic_energy": "O 99%", "motion": "stretches W–O and Nb–O"}, {"frequency_cm-1": 528, "symmetry": "E (⊥ c)", "relative_intensity": 28, "raman_active": true, "kinetic_energy": "O 96%", "motion": "stretches Nb–O"}, {"frequency_cm-1": 567, "symmetry": "A1 (∥ c)", "relative_intensity": 41, "raman_active": true, "kinetic_energy": "O 93%", "motion": "stretches Nb–O and W–O"}, {"frequency_cm-1": 681, "symmetry": "E (⊥ c)", "relative_intensity": 18, "raman_active": true, "kinetic_energy": "O 84%, Nb 16%", "motion": "stretches Nb–O"}, {"frequency_cm-1": 719, "symmetry": "E (⊥ c)", "relative_intensity": 32, "raman_active": true, "kinetic_energy": "O 92%", "motion": "stretches W–O"}, {"frequency_cm-1": 766, "symmetry": "A1 (∥ c)", "relative_intensity": 0, "raman_active": true, "kinetic_energy": "O 96%", "motion": "stretches Nb–O"}, {"frequency_cm-1": 846, "symmetry": "A1 (∥ c)", "relative_intensity": 1, "raman_active": true, "kinetic_energy": "O 95%", "motion": "stretches Nb–O"}, {"frequency_cm-1": 872, "symmetry": "A1 (∥ c)", "relative_intensity": 1, "raman_active": true, "kinetic_energy": "O 98%", "motion": "stretches W–O"}]}, "structure": {"cell": {"a": 5.785, "c": 28.143}, "sites": [["Ba", "3a", 0, 0, 0], ["Ba", "3a", 0, 0, 0.1532], ["Ba", "3a", 0, 0, 0.4232], ["Ba", "3a", 0, 0, 0.5792], ["Nb", "3a", 0, 0, 0.2898], ["Nb", "3a", 0, 0, 0.7127], ["W", "3a", 0, 0, 0.8678], ["O", "9b", 0.1631, 0.8369, 0.3277], ["O", "9b", 0.1637, 0.8363, 0.7428], ["O", "9b", 0.1645, 0.8355, 0.9141], ["O", "9b", 0.1753, 0.8247, 0.503]], "relaxed_in": "r²SCAN", "starting_structure": "a calculated one from the Materials Project"}, "ground_state": {"method": "r²SCAN", "program": "dft", "energy_above_hull_meV_per_atom": 0, "magnetic_order": "none"}, "notes_on_the_results": {"notes": ["The Born charges, as means over directions and each element's atoms, are 2.90 for Ba, 6.58 for Nb, 6.93 for W and −2.64 for O. A line's dipole needn't follow from the mean Born charges, since their principal values run from 1.95 to 3.52 for Ba, from 4.79 to 7.93 for Nb and from −5.45 to −1.57 for O."]}, "run_times": {"this_property": ["r²SCAN DFPT Γ-point phonons, permittivity and Born charges with their ground state (19 atoms, 32 k-points, further k-points of its own for the field's response): 35 s on 16 vCPUs (AMD EPYC).", "r²SCAN DFPT Γ-point phonons with their ground state (19 atoms, 196 k-points): 1.9 min on 16 vCPUs (AMD EPYC).", "Together these used 40 vCPU-minutes."]}}